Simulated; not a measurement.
{"formula": "CaH2P4O12", "space_group": "P2_1/c", "property": "elastic stiffness", "method": {"name": "r²SCAN, from the stresses under strains of about 1% with the atoms relaxed, at 0 K", "program": "dft", "known_error": "In our tests of r²SCAN on semiconductors and insulators without moments, the bulk modulus was typically 6% from the measured one (167 crystals), and the shear modulus 4%, mostly too high (57)."}, "notes": ["The constants are the independent ones, in Voigt's notation, with x along a and y in the plane of a and b.", "The first three moduli are a polycrystal's, as Hill's means of Reuss's and Voigt's bounds, and they give the sound speeds and the Debye temperature. The hydrostatic bulk modulus is a single crystal's, in the limit of zero pressure. The minimum conductivity is Cahill's estimate of what vibrations alone would carry in the same solid fully disordered, at high temperature, and isn't the crystal's.", "An elastically stable crystal can still have unstable vibrations.", "The remaining notes are on the crystal's structure and ground state.", "The gap in r²SCAN is typically 20 to 30% too narrow, by our tests."], "structure": {"cell": {"a": 5.71, "b": 9.687, "c": 8.859, "beta": 92.49}, "sites": [["Ca", "2a", 0, 0, 0], ["H", "4e", 0.1937, 0.0434, 0.331], ["P", "4e", 0.288, 0.7126, 0.8022], ["P", "4e", 0.3862, 0.2222, 0.4382], ["O", "4e", 0.1385, 0.6931, 0.3858], ["O", "4e", 0.1776, 0.1286, 0.396], ["O", "4e", 0.1883, 0.5859, 0.7274], ["O", "4e", 0.3276, 0.1314, 0.9565], ["O", "4e", 0.4217, 0.6949, 0.1824], ["O", "4e", 0.4998, 0.6549, 0.9121]], "relaxed_in": "r²SCAN", "starting_structure": "a measured one from the Crystallography Open Database"}, "values": {"bulk_modulus_GPa": 36.8, "shear_modulus_GPa": 23.8, "young_modulus_GPa": 58.7, "poisson_ratio": 0.23, "elastically_stable": true, "elastic_constants_GPa": {"C11": 37.5, "C12": 22.2, "C13": 23.7, "C22": 74.6, "C23": 29.3, "C33": 103, "C44": 23.4, "C55": 30.8, "C66": 26.1, "C15": 0.7, "C25": 0.2, "C35": 11.8, "C46": -1.3}, "density_g_per_cm3": 2.43, "hydrostatic_bulk_modulus_GPa": 33.0, "bulk_modulus_bounds_GPa": [33.0, 40.6], "shear_modulus_bounds_GPa": [22.2, 25.4], "universal_anisotropy_index": 0.94, "bulk_over_shear_modulus": 1.55, "young_moduli_along_x_y_z_GPa": [28.4, 58.6, 79.8], "linear_compressibilities_along_x_y_z_per_TPa": [21.1, 5.78, 3.42], "longitudinal_sound_speed_km_per_s": 5.31, "transverse_sound_speed_km_per_s": 3.13, "mean_sound_speed_km_per_s": 3.47, "debye_temperature_K": 441, "minimum_lattice_thermal_conductivity_W_per_m_K": 1.2}, "ground_state": {"method": "r²SCAN", "program": "dft", "energy_above_hull_meV_per_atom": 0, "magnetic_order": "none"}, "run_times": {"this_property": ["r²SCAN relaxation in a fixed cell for the elastic constants, 9 runs (38 atoms, 45 k-points): from 26 s (8 steps) to 52 s (9 steps) on 16 vCPUs, summing to 5.4 min."]}}